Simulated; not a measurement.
{"formula": "Ni2B", "space_group": "C2/m", "property": "electric field gradients and quadrupole couplings", "method": {"name": "r²SCAN", "program": "our DFT code", "known_error": "In our tests on 74 crystals, 83 quadrupole couplings of various elements lay typically 10% from the measured ones, and within 25% four times in five, though small ones can be far off."}, "notes": ["The gradients are for atoms at rest. Vzz is the tensor's principal value of largest size. A coupling is the size of eQVzz/h, for the isotope's tabulated quadrupole moment Q (Stone, IAEA, INDC(NDS)-0833, 2021). A site's number counts its element's sites in the structure's order."], "caution": "Some of these results are doubtful; see the notes after them.", "structure": {"cell": {"a": 9.437, "b": 2.892, "c": 3.975, "beta": 100.95}, "sites": [["Ni", "4i", 0.0782, 0, 0.2881], ["Ni", "4i", 0.3488, 0, 0.1729], ["B", "4i", 0.2707, 0, 0.6426]], "relaxed_in": "r²SCAN", "starting_structure": "a calculated one from the Alexandria database"}, "values": {"sites": {"Ni1": {"Vzz_1e21_V_per_m2": -3.14, "asymmetry": 0.54, "isotope": "61Ni", "quadrupole_coupling_size_MHz": 12.3, "highest_NQR_line_MHz": 6.44}, "Ni2": {"Vzz_1e21_V_per_m2": 2.39, "asymmetry": 0.0, "isotope": "61Ni", "quadrupole_coupling_size_MHz": 9.36, "highest_NQR_line_MHz": 4.68}, "B": {"Vzz_1e21_V_per_m2": 0.19, "asymmetry": 0.9, "Vzz_axis": "along c", "isotope": "11B", "quadrupole_coupling_size_MHz": 0.185, "highest_NQR_line_MHz": 0.104}}}, "ground_state": {"method": "r²SCAN", "program": "our DFT code", "energy_above_hull_meV_per_atom": 62, "magnetic_order": "none"}, "notes_on_the_results": {"notes": ["By Löwdin's projections, B's p orbital along the axis of Vzz holds 0.94 electrons, and the two across it 0.94 each on average. These counts move charge from anions to cations, so they compare only between sites with like neighbours, and to about 0.03 electron. In our tests an imbalance of under 0.2 electron followed the gradient poorly.", "The gradient at Ni1 and Ni2 is less sure than the known error says. In our repeats of gradients over 0.3 × 10²¹ V/m² that passed our other checks, our DFT code's and VASP's sizes differed by over a quarter at 17 of 48 sites of Ni and 12 of 44 of Ir, against 4% of all others.", "At Ni1 and Ni2, a coarser mesh of k-points may change the gradient by up to a quarter, or by 0.04 × 10²¹ V/m² where it is small.", "Where the asymmetry is near 1, Vzz's sign and axis say little.", "The remaining notes are on the crystal's structure and ground state.", "The crystal lies 62 meV per atom above another structure of this formula, a measured one (COD 1511265) in space group I4/mcm."]}, "run_times": {"this_property": ["Our DFT code, r²SCAN single point with electric field gradients, 2 runs (6 atoms): 15 s (3,900 k-points) and 35 s (7,776 k-points) on 16 vCPUs (AMD EPYC).", "Our DFT code, r²SCAN single point (6 atoms, 1,920 k-points): 23 s on 4 vCPUs (AMD EPYC).", "Together these used 15 vCPU-minutes."]}}